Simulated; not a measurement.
{"formula": "SrMn2(PO4)2", "space_group": "R-3", "property": "relaxed structure and formation energy", "method": {"name": "r²SCAN+U (U = 1.7 eV on Mn)", "program": "dft", "known_error": "On oxides and halides with a U in our tests, it missed measured formation enthalpies by 0.03 eV per atom and volumes by 1% on average. Its competing phases and elements may have used any of our builds. Put on one zero, their energies agreed within 0.13 meV per atom in nine of ten, but about one magnetic run in fifty ended in another state."}, "notes": ["A learned potential took the relaxation's first steps, and DFT finished it. No distortion of lower symmetry was looked for, except any that an order of spins or orbitals brings, so the crystal may be unstable against one.", "The hull is built from a list of measured and predicted phases of these elements, in the same method. Most of those were relaxed by a learned potential and then loosely by DFT, which in a few left the potential's cell as it was.", "The energies of the metals with a U, and of O₂, F₂ and Cl₂, each have a shift that is fitted to measured formation enthalpies.", "A label such as O1 counts that element's sites, in the structure's order.", "The formation energy is relative to fcc Sr (ferromagnetic in r²SCAN, unlike the real metal; the moments lower that metal by about 8 meV per Sr atom), Mn's fitted energy, black P (measured enthalpies usually start from red P or else from white P, which lies higher) and O₂'s fitted energy.", "In our tests on oxides of divalent Mn or Ni, the gap in r²SCAN with a U was mostly too narrow, by up to 1.8 eV.", "r²SCAN+U can choose the wrong magnetic order, or give one to a crystal that really has none."], "values": {"formation_energy_eV_per_atom": -2.677, "energy_above_hull_meV_per_atom": 36, "band_gap_eV": 4.68, "gap_is_direct": false, "least_direct_gap_eV": 4.82, "density_g_per_cm3": 4.21, "volume_Å3_per_atom": 11.75, "magnetic_order": "antiferromagnetic", "kind_of_order_is_decided_in_this_method": true, "net_moment_μB_per_formula_unit": 0.0, "dimensions_of_bonding": 3, "is_polar": false, "nearest_neighbours_Å": {"P–O": 1.51, "Mn–O": 2.13, "Sr–O": 2.84}, "neighbours": {"Sr": "12 O (6 at 2.84 and 6 at 2.88 Å) [SrO₁₂ cuboctahedron]", "Mn": "6 O (3 at 2.13 and 3 at 2.24 Å) and 3 Mn at 2.91 Å [MnO₆ octahedron, angles 79 to 99°]", "P": "4 O (1 at 1.51 and 3 at 1.56 Å)", "O1": "1 P at 1.51 Å and 3 Sr at 2.88 Å", "O2": "1 P at 1.56 Å, 2 Mn at 2.13 and 2.24 Å and 1 Sr at 2.84 Å"}, "shortest_distances_of_other_pairs_Å": {"Sr–Mn": 3.83}, "lowest_mixture_of_other_formulas": [{"formula": "Mn3(PO4)2", "space_group": "P2_1/c", "share_of_atoms": 0.667, "formation_energy_eV_per_atom": -2.431, "structure_is_from": "the Materials Project"}, {"formula": "Sr3(PO4)2", "space_group": "R-3m", "share_of_atoms": 0.333, "formation_energy_eV_per_atom": -3.253, "structure_is_from": "the Materials Project"}], "energy_above_that_mixture_meV_per_atom": 28}, "structure": {"cell": {"a": 4.964, "c": 21.474}, "sites": [["Sr", "3a", 0, 0, 0], ["Mn", "6c", 0, 0, 0.1782], ["P", "6c", 0, 0, 0.4164], ["O", "6c", 0, 0, 0.3463], ["O", "18f", 0.0233, 0.3884, 0.2255]], "relaxed_in": "r²SCAN+U (U = 1.7 eV on Mn)", "before_relaxation": {"source": "a calculated one from the Open Quantum Materials Database", "space_group": "R-3", "cell": {"a": 4.914, "c": 21.761}, "sites": [["Sr", "3a", 0, 0, 0], ["Mn", "6c", 0, 0, 0.1774], ["P", "6c", 0, 0, 0.4162], ["O", "6c", 0, 0, 0.3465], ["O", "18f", 0.0195, 0.384, 0.2259]]}}, "notes_on_the_results": {"notes": ["Through its 12 O, Sr shares faces with 2 Mn, edges with 6 Sr and 6 P, and corners with 6 Mn. Through its 6 O, Mn shares a face with 1 Sr, edges with 3 Mn, and corners with 3 Sr and 6 P. Through its 4 O, P shares edges with 3 Sr, and corners with 6 Mn.", "The crystal lies 36 meV per atom above another structure of this formula, one from the Materials Project in space group P-1. That structure has a formation energy of −2.712 eV per atom and 13.2 Å³ per atom, and is listed with 52 atoms in its primitive cell. On its own mesh of k-points, that structure's gap is 4.0 eV in r²SCAN+U (a full calculation may find another magnetic order, and a gap that differs by about 1 eV). The Materials Project or the COD lists a sample in that space group.", "Occupations of the d shells' natural orbitals, out of 1 for each spin, with U = 1.7 eV on Mn: Mn, majority 1.00, 0.99 × 4 and minority 0.08 × 2, 0.03 × 3.", "The band gap is indirect, from a point near k = (0.62, −0.29, 0.33) to Γ. The least direct gap lies at Γ. Here k is in the reciprocal axes of the conventional cell."]}, "run_times": {"relaxation_and_ground_state": ["The learned potential PET-OMat, first guess at the structure, which DFT may not use (13 atoms): 9 s on 4 vCPUs (AMD EPYC).", "r²SCAN+U single point, 6 runs (13 atoms, spin-polarised): from 8 s (81 k-points, light settings) to 12 s (128 k-points, light settings) on 4 vCPUs (AMD EPYC), summing to 64 s.", "r²SCAN+U single point, 8 runs (spin-polarised): from 6 s (26 atoms, 49 k-points, light settings) to 11 s (13 atoms, 256 k-points) on 16 vCPUs (AMD EPYC), summing to 70 s.", "r²SCAN+U relaxation, 2 runs (13 atoms, 81 k-points, spin-polarised, 7 steps): 12 to 13 s each on 16 vCPUs (AMD EPYC).", "r²SCAN+U single point with band energies, 2 runs (13 atoms, 256 k-points, spin-polarised): 14 s (bands at 32 k-points) and 19 s (bands at 69 k-points) on 16 vCPUs (AMD EPYC).", "Together these used 39 vCPU-minutes."]}}